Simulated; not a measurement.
{"formula": "Zr2Rh2Au", "space_group": "P4/mbm", "property": "relaxed structure and formation energy", "method": {"name": "r²SCAN", "program": "dft", "known_error": "On alloys and other crystals with few anions or none in our tests, it missed measured formation enthalpies by 0.05 eV per atom and volumes by 1.5% on average. Its competing phases and elements may have used any of our builds. Put on one zero, their energies agreed within 0.13 meV per atom in nine of ten, but about one magnetic run in fifty ended in another state."}, "notes": ["A learned potential took the relaxation's first steps, and DFT finished it. No distortion of lower symmetry was looked for, except any that an order of spins or orbitals brings, so the crystal may be unstable against one.", "The values with spin–orbit coupling rest on a further run, with no atom moved. All the others leave it out.", "The hull is built from a list of measured and predicted phases of these elements, in the same method. Most of those were relaxed by a learned potential and then loosely by DFT, which in a few left the potential's cell as it was.", "In our tests the cohesive energies of 22 transition metals missed by 0.4 eV per atom on average, and a compound carries its elements' errors in proportion.", "The states at the Fermi level are averaged over about 0.1 eV.", "The formation energy is relative to ω-Zr (lower in r²SCAN than its usual form), fcc Rh and fcc Au.", "Our list of phases has no other structure of this formula, so none was compared."], "structure": {"cell": {"a": 7.409, "c": 3.266}, "sites": [["Zr", "4g", 0.1672, 0.6672, 0], ["Rh", "4h", 0.3649, 0.8649, 0.5], ["Au", "2b", 0, 0, 0.5]], "relaxed_in": "r²SCAN", "before_relaxation": {"source": "a calculated one from the Alexandria database", "space_group": "P4/mbm", "cell": {"a": 7.428, "c": 3.331}, "sites": [["Zr", "4g", 0.1662, 0.6662, 0], ["Rh", "4h", 0.3647, 0.8647, 0.5], ["Au", "2b", 0, 0, 0.5]]}}, "values": {"formation_energy_eV_per_atom": -0.768, "energy_above_hull_meV_per_atom": 40, "cohesive_energy_eV_per_atom": 5.91, "band_gap_eV": 0.0, "states_at_fermi_level_per_eV_per_atom": 0.66, "unenhanced_sommerfeld_coefficient_mJ_per_K2_per_mol_of_atoms": 1.56, "density_g_per_cm3": 10.84, "volume_Å3_per_atom": 17.93, "magnetic_order": "none", "formation_energy_with_spin_orbit_eV_per_atom": -0.775, "band_gap_with_spin_orbit_eV": 0.0, "states_at_fermi_level_with_spin_orbit_per_eV_per_atom": 0.62, "dimensions_of_bonding": 3, "is_polar": false, "nearest_neighbours_Å": {"Zr–Rh": 2.64, "Rh–Au": 2.88}, "neighbours": {"Zr": "6 Rh (2 at 2.64 and 4 at 2.78 Å), 4 Au at 3.21 Å and 3 Zr (2 at 3.27 and 1 at 3.50 Å)", "Rh": "6 Zr (2 at 2.64 and 4 at 2.78 Å), 1 Rh at 2.83 Å and 2 Au at 2.88 Å", "Au": "4 Rh at 2.88 Å, 8 Zr at 3.21 Å and 2 Au at 3.27 Å"}, "lowest_mixture_of_other_formulas": [{"formula": "Zr3Rh4", "space_group": "R-3", "share_of_atoms": 0.467, "formation_energy_eV_per_atom": -0.875, "structure_is_from": "Alexandria"}, {"formula": "Zr2RhAu3", "space_group": "P4mm", "share_of_atoms": 0.4, "formation_energy_eV_per_atom": -0.711, "structure_is_from": "OQMD"}, {"formula": "ZrRh", "space_group": "Pnma", "share_of_atoms": 0.133, "formation_energy_eV_per_atom": -0.871, "structure_is_from": "the Materials Project"}], "energy_above_that_mixture_meV_per_atom": 40}, "notes_on_the_results": {"notes": ["No lower state came from starting with parallel or opposed spins."]}, "run_times": {"relaxation_and_ground_state": ["The learned potential PET-MAD, first guess at the structure, which DFT may not use (10 atoms): 11 s on 4 vCPUs (Intel Xeon).", "r²SCAN single point, 10 runs: from 10 s (10 atoms, 192 k-points, light settings) to 61 s (20 atoms, 96 k-points, spin-polarised, light settings) on 4 vCPUs (Intel Xeon), summing to 5.2 min.", "r²SCAN single point (20 atoms, 96 k-points, spin-polarised, light settings): 36 s on 16 vCPUs (Intel Xeon).", "r²SCAN relaxation, 2 runs (10 atoms): 14 s (500 k-points, 5 steps) and 37 s (275 k-points, 6 steps) on 16 vCPUs (Intel Xeon).", "r²SCAN single point with band energies (10 atoms, 252 k-points, bands at 148 k-points): 14 s on 16 vCPUs (Intel Xeon).", "r²SCAN single point with density of states (10 atoms, 108 k-points, 864-point k-mesh for the density of states): 33 s on 4 vCPUs (Intel Xeon).", "r²SCAN+SOC single point with density of states (10 atoms, 108 k-points, 864-point k-mesh for the density of states): 15 s on 16 vCPUs (AMD EPYC).", "Together these used 55 vCPU-minutes."]}}